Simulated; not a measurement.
{"formula": "Ge4Te3Se", "space_group": "R3m", "property": "Seebeck coefficient against doping and temperature", "of": {"carriers": "holes"}, "method": {"name": "Boltzmann equation at a constant relaxation time, on r²SCAN's bands with spin–orbit coupling and without rVV10", "program": "The DFT code and BoltzTraP2 26.3.1", "known_error": "In our tests on 18 doped crystals with gaps under 1 eV in r²SCAN, it missed 76 measured coefficients by 24 μV/K in the median, and nine in ten by under 100."}, "notes": ["BoltzTraP2 interpolated the bands from 645 k-points that symmetry leaves distinct, and misses further points near the edges by about 4 meV.", "Each mass is that of one parabolic band with as many holes and the same conductivity or Seebeck coefficient. Those are of the holes alone, and count the undoped crystal's own among them.", "The values without an axis are for grains of all orientations side by side.", "While one sign of carrier conducts, the coefficient depends on how the relaxation time changes with energy, and not on its length. The second set of values has scattering in proportion to the density of states, which in doped crystals missed measurements by more, nearly always falling short, and sometimes had the wrong sign.", "The highest power factor is sought among the dopings of 10¹⁷ to 10²¹ per cm³ that give the coefficient the carriers' own sign, and leave the Fermi level within 0.5 eV of the gap.", "Doping only moves the Fermi level in the static crystal's bands, which is crude at 10²¹ per cm³. Phonon drag and polarons are left out, and whether the crystal can be so doped or so heated isn't calculated.", "The remaining notes are on the crystal's structure and ground state.", "The ground state's two gaps alone don't show whether spin–orbit coupling has inverted the bands."], "caution": "Some of these results are doubtful; see the notes after them.", "values": {"net_doping_per_cm3": [1e+18, 1e+19, 1e+20, 1e+21], "seebeck_coefficient_microvolt_per_K": {"300 K": [495, 306, 135, 34], "600 K": [186, 343, 216, 64], "900 K": [123, 190, 250, 90]}, "seebeck_coefficient_with_scattering_by_density_of_states_microvolt_per_K": {"300 K": [426, 245, 82, 16], "600 K": [-55, 200, 155, 32], "900 K": [-59, -4, 170, 49]}, "seebeck_coefficient_by_axis_microvolt_per_K": {"a": {"300 K": [502, 311, 140, 34], "600 K": [246, 360, 219, 64], "900 K": [164, 224, 254, 89]}, "c": {"300 K": [477, 293, 122, 33], "600 K": [61, 293, 206, 64], "900 K": [32, 105, 236, 94]}}, "conductivity_over_relaxation_time_1e18_per_ohm_m_s": {"300 K": [0.13, 1.2, 12, 94], "600 K": [0.66, 1.3, 11, 88], "900 K": [2.7, 3.0, 10, 81]}, "conductivity_over_relaxation_time_by_axis_1e18_per_ohm_m_s": {"a": {"300 K": [0.14, 1.3, 13, 110], "600 K": [0.67, 1.5, 12, 100], "900 K": [2.8, 3.2, 12, 94]}, "c": {"300 K": [0.11, 1.0, 9.1, 64], "600 K": [0.65, 1.0, 8.0, 60], "900 K": [2.5, 2.6, 7.4, 56]}}, "undoped_seebeck_coefficient_microvolt_per_K": {"300 K": 173, "600 K": 138, "900 K": 115}, "undoped_seebeck_coefficient_with_scattering_by_density_of_states_microvolt_per_K": {"300 K": -109, "600 K": -95, "900 K": -64}, "undoped_seebeck_coefficient_by_axis_microvolt_per_K": {"a": {"300 K": 324, "600 K": 202, "900 K": 156}, "c": {"300 K": -56, "600 K": 11, "900 K": 23}}, "undoped_conductivity_over_relaxation_time_1e18_per_ohm_m_s": {"300 K": 0.016, "600 K": 0.64, "900 K": 2.7}, "undoped_conductivity_over_relaxation_time_by_axis_1e18_per_ohm_m_s": {"a": {"300 K": 0.015, "600 K": 0.64, "900 K": 2.8}, "c": {"300 K": 0.019, "600 K": 0.65, "900 K": 2.5}}, "undoped_carriers_of_each_sign_per_cm3": {"300 K": 7.7e+16, "600 K": 3.4e+18, "900 K": 1.6e+19}, "fermi_level_below_the_valence_band_top_eV": {"300 K": [-0.09, -0.02, 0.06, 0.27], "600 K": [-0.16, -0.1, 0.03, 0.26], "900 K": [-0.18, -0.16, -0.03, 0.25]}, "conductivity_mass_in_electron_masses": {"300 K": [0.23, 0.23, 0.24, 0.3], "600 K": [0.25, 0.25, 0.26, 0.32], "900 K": [0.28, 0.28, 0.28, 0.35]}, "seebeck_mass_in_electron_masses": {"300 K": [1.1, 1.1, 1.1, 1.1], "600 K": [1.2, 1.2, 1.2, 1.1], "900 K": [1.2, 1.2, 1.2, 1.1]}, "highest_power_factor_over_relaxation_time_1e10_W_per_m_K2_s": {"300 K": 22, "600 K": 60, "900 K": 89}, "doping_at_that_power_factor_per_cm3": {"300 K": 2e+20, "600 K": 3e+20, "900 K": 4e+20}, "seebeck_coefficient_at_that_power_factor_microvolt_per_K": {"300 K": 104, "600 K": 143, "900 K": 160}, "gap_of_these_bands_eV": 0.28}, "structure": {"cell": {"a": 8.236, "c": 10.785}, "sites": [["Ge", "3a", 0, 0, 0], ["Ge", "9b", 0.1575, 0.8425, 0.3335], ["Te", "9b", 0.1664, 0.8336, 0.802], ["Se", "3a", 0, 0, 0.4559]], "relaxed_in": "r²SCAN+rVV10", "starting_structure": "an ordered model of a disordered alloy, made by putting other elements into a structure from the Materials Project or the Crystallography Open Database and relaxing it with the learned potential PET-OMat"}, "ground_state": {"method": "r²SCAN+rVV10", "program": "dft", "energy_above_hull_meV_per_atom": 47, "magnetic_order": "none"}, "notes_on_the_results": {"notes": ["The undoped crystal's own electrons and holes change the coefficient by 10 μV/K or more up to 10¹⁹ per cm³ at 600 K and up to 10²⁰ at 900 K, and the second set's often at heavier doping and lower temperature too. Those values hang on the gap, and on giving electrons and holes the same relaxation time. r²SCAN usually makes a gap too narrow. HSE06 gives these bands a gap of 0.42 eV.", "The bands have a gap of 0.28 eV, against a gap of 0.35 eV without spin–orbit coupling.", "Within 0.3 eV of their top, the valence bands have maxima at a point near k = (0.03, 0.27, 0.87) (6 valleys, with one spin), at the zone-boundary point k = (0, 0, 1.5) (one valley, 0.02 eV lower), at a point near k = (0, 0.87, 0.53) (6 valleys, with one spin, 0.03 eV lower), at a point near k = (0, 0.33, 0.77) (6 valleys, with one spin, 0.11 eV lower) and further off at other points. Here k is in the reciprocal axes of the conventional cell. Valleys with a barrier of under 15 meV between them count as one. Where the coupling parts the spins, a valley that is named for a point may lie beside it.", "The undoped values hang on the gap, and the coefficient above all on the assumption that electrons and holes have the same relaxation time. At 300, 600 and 900 K the two sets disagree even in its sign, so the bands alone don't settle it. At 300 K they hold only for a perfect crystal, since a real one's defects can outnumber so few carriers.", "The remaining notes are on the crystal's structure and ground state.", "In r²SCAN+rVV10, a gap as narrow as this crystal's is often half the real one, or less."]}, "run_times": {"this_property": ["r²SCAN single point, 2 runs (8 atoms): 6 s (54 k-points) and 7 s (196 k-points) on 4 vCPUs (AMD EPYC).", "r²SCAN single point with band energies, 3 runs (8 atoms, 108 k-points): from 9 s (bands at 28 k-points) to 20 s (bands at 101 k-points) on 4 vCPUs (AMD EPYC), summing to 40 s.", "r²SCAN+SOC single point with band energies (8 atoms, 108 k-points, bands at 28 k-points): 43 s on 4 vCPUs (Intel Xeon 6975P-C).", "r²SCAN+SOC single point with band energies (8 atoms, 108 k-points, bands at 122 k-points): 59 s on 16 vCPUs (Intel Xeon).", "r²SCAN+SOC single point with band energies, 2 runs (8 atoms, 108 k-points): 5 s (bands at 270 k-points) and 6 s (bands at 257 k-points) on one H100 GPU.", "BoltzTraP2, band interpolation and Boltzmann transport (8 atoms, 24 bands, 645 irreducible k-points): 20 s on 4 vCPUs (Intel Xeon).", "BoltzTraP2, band interpolation and search for valleys (8 atoms, 24 bands, 645 irreducible k-points): 18 s on 4 vCPUs (Intel Xeon).", "Together these used 25 vCPU-minutes and 12 s of an H100."]}}